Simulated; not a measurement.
{"formula": "Ba4GeI4", "space_group": "C2/m", "property": "phonon spectrum", "method": {"name": "harmonic phonons by finite displacements in r²SCAN+rVV10", "program": "The DFT code for the forces and phonopy 4.13 for the interpolation, with our own scripts for the force constants and sums", "known_error": "In our tests of r²SCAN on insulators without moments, the highest optical frequency at Γ, without any longitudinal shift, was typically 1.3% from the measured one (91 crystals) and the entropy at 298 K 1.2% (62), with nine in ten within about 6 and 4%, but one soft polar mode was 30% too low."}, "notes": ["The force constants are from frozen waves at 6 distinct wavevectors, on a superlattice that is at least 9 Å across.", "The LO–TO splitting is from Born charges and ε∞ found by perturbation theory with r²SCAN.", "The optical frequencies at Γ are without the shift of the longitudinal modes.", "The sums over the modes are given whether or not the crystal survives to each temperature, and leave out anharmonicity and thermal expansion.", "An instability between the calculated wavevectors could be missed, as could a weak one to a uniform strain.", "The Debye temperature is that of a Debye spectrum with the same mean frequency, and can lie far from the usual one, which rests on the sound waves.", "The dispersion's lines are in the reciprocal axes of the conventional cell, and run from Γ up to the wave that doubles the primitive cell. A point with * is interpolated, which is least sure for the lowest branches, and can make a real mode imaginary. At ζ = 0 the longitudinal modes have their shift for that direction. On a superlattice under 10 Å across, a low mode with * can be off by half or more, as one was in our test of HfVGe.", "Wavevectors q are in the reciprocal axes of the conventional cell.", "The values leave out spin–orbit coupling."], "caution": "Some of these results are doubtful; see the notes after them.", "structure": {"cell": {"a": 16.605, "b": 4.936, "c": 11.666, "beta": 118.39}, "sites": [["Ba", "4i", 0.1804, 0, 0.2781], ["Ba", "4i", 0.4176, 0, 0.1007], ["Ge", "2a", 0, 0, 0], ["I", "4i", 0.202, 0, 0.8028], ["I", "4i", 0.3916, 0, 0.578]], "relaxed_in": "r²SCAN+rVV10", "starting_structure": "a calculated one from the Alexandria database"}, "values": {"has_imaginary_modes": null, "highest_frequency_cm-1": 163, "optical_frequencies_at_gamma_cm-1": [32, 32, 46, 47, 51, 54, 60, 66, 67, 72, 73, 78, 80, 85, 85, 88, 89, 91, 101, 103, 107, 112, 130, 143], "highest_longitudinal_frequency_at_gamma_cm-1": 163, "frequencies_at_zone_boundary_cm-1": {"q = (1, 0, 1/2)": [8, 28, 30, 32, 34, 41, 42, 45, 57, 57, 65, 65, 72, 73, 74, 79, 85, 87, 88, 90, 94, 102, 104, 110, 113, 138, 149], "q = (0, 0, 1/2)": [11, 13, 25, 28, 35, 47, 49, 53, 59, 61, 63, 66, 66, 72, 74, 77, 81, 86, 87, 93, 95, 100, 103, 113, 117, 130, 161], "q = (1, 0, 0)": [26, 28, 32, 37, 39, 41, 44, 46, 57, 58, 60, 64, 68, 70, 74, 76, 77, 86, 89, 91, 95, 100, 104, 112, 119, 141, 155], "q = (1/2, 1/2, 0)": [31, 34, 37, 41, 47, 48, 51, 60, 63, 64, 66, 69, 75, 77, 79, 79, 82, 87, 88, 89, 91, 103, 104, 107, 110, 136, 139], "q = (1/2, 1/2, 1/2)": [33, 35, 39, 40, 43, 49, 50, 62, 62, 65, 67, 71, 72, 77, 77, 79, 82, 88, 89, 89, 91, 102, 102, 107, 113, 136, 139]}, "dispersion_cm-1": {"(ζ, 0, 0)": {"ζ = 0": [0, 0, 0, 32, 32, 46, 47, 51, 55, 60, 66, 67, 72, 73, 78, 80, 85, 88, 88, 91, 94, 102, 103, 107, 112, 135, 160], "ζ = 1/2*": [16, 18, 24, 32, 35, 44, 45, 49, 57, 60, 65, 66, 66, 74, 74, 77, 85, 85, 88, 88, 95, 102, 104, 109, 114, 139, 158], "ζ = 1": [26, 28, 32, 37, 39, 41, 44, 46, 57, 58, 60, 64, 68, 70, 74, 76, 77, 86, 89, 91, 95, 100, 104, 112, 119, 141, 155]}, "(0, ζ, 0)": {"ζ = 0": [0, 0, 0, 32, 32, 46, 47, 51, 54, 60, 66, 67, 72, 73, 78, 80, 85, 88, 89, 91, 91, 101, 107, 112, 130, 143, 146], "ζ = 1/2*": [30, 36, 39, 42, 46, 47, 50, 60, 62, 66, 68, 68, 72, 77, 80, 80, 85, 85, 88, 90, 91, 104, 104, 107, 109, 137, 139], "ζ = 1": [26, 28, 32, 37, 39, 41, 44, 46, 57, 58, 60, 64, 68, 70, 74, 76, 77, 86, 89, 91, 95, 100, 104, 112, 119, 141, 155]}, "(0, 0, ζ)": {"ζ = 0": [0, 0, 0, 32, 32, 46, 47, 51, 55, 60, 66, 67, 72, 73, 78, 80, 85, 88, 89, 91, 93, 103, 105, 107, 112, 130, 161], "ζ = 1/4*": [6, 9, 23, 30, 30, 47, 47, 53, 54, 61, 66, 67, 71, 73, 75, 78, 84, 85, 87, 93, 94, 102, 103, 110, 115, 130, 161], "ζ = 1/2": [11, 13, 25, 28, 35, 47, 49, 53, 59, 61, 63, 66, 66, 72, 74, 77, 81, 86, 87, 93, 95, 100, 103, 113, 117, 130, 161]}}, "density_of_states": {"bin_width_cm-1": 10, "percent_of_modes": [0, 1, 4, 9, 10, 7, 15, 12, 13, 8, 10, 2, 1, 4, 2, 1, 0]}, "mean_frequency_cm-1": 75, "mean_frequency_by_element_cm-1": {"Ba": 78, "Ge": 117, "I": 61}, "debye_temperature_of_the_mean_frequency_K": 144, "widest_gap_cm-1": 0, "zero_point_energy_meV_per_atom": 13.9, "vibrational_free_energy_meV_per_atom": {"50 K": 11, "100 K": 1, "200 K": -36, "298 K": -86, "600 K": -281, "1000 K": -601}, "vibrational_entropy_J_per_K_mol_atoms": {"50 K": 12.9, "100 K": 26.9, "200 K": 43.2, "298 K": 52.9, "600 K": 70.3, "1000 K": 83.0}, "isochoric_heat_capacity_J_per_K_mol_atoms": {"50 K": 17.0, "100 K": 22.4, "200 K": 24.3, "298 K": 24.6, "600 K": 24.9, "1000 K": 24.9}, "isochoric_specific_heat_at_298_K_J_per_g_K": 0.196, "mean_on_site_force_constant_N_per_m": {"Ba": 56, "Ge": 63, "I": 31}, "rms_displacement_along_one_axis_at_298_K_Å": null, "rms_displacement_along_one_axis_at_0_K_Å": null, "rms_displacement_by_axis_at_298_K_Å": null}, "ground_state": {"method": "r²SCAN+rVV10", "program": "dft", "energy_above_hull_meV_per_atom": 18, "magnetic_order": "none"}, "notes_on_the_results": {"notes": ["The zone's boundary is listed only where a wave doubles the cell. The softest mode there has 53% of its kinetic energy on Ba and 40% on I.", "The spectrum has no gap wider than 6 cm⁻¹.", "A mode at Γ or on the zone's boundary is too soft, beside the calculation's noise, to be sure of its frequency or that it's real, so the displacements are unsettled and may be far off, and the sums at 50 to 200 K are less sure than the rest.", "The remaining notes are on the crystal's structure and ground state.", "In r²SCAN+rVV10, a gap as narrow as this crystal's is often half the real one, or less."]}, "run_times": {"this_property": ["r²SCAN+rVV10 single point, 86 runs: from 22 s (9 atoms, 160 k-points) to 3.1 min (18 atoms, 80 k-points) on 16 vCPUs, summing to 1.7 h.", "r²SCAN DFPT permittivity and Born charges with their ground state (9 atoms, 108 k-points, further k-points of its own for the field's response): 2.7 min on 16 vCPUs (Intel Xeon).", "phonopy, phonon spectrum and thermal properties from given force constants (9 atoms): 3 s on 4 vCPUs (AMD EPYC).", "phonopy, phonon density of states from given force constants (9 atoms): 2 s on 4 vCPUs (AMD EPYC).", "phonopy, phonon dispersion from given force constants (9 atoms): 2 s on 4 vCPUs (AMD EPYC).", "Together these used 28 vCPU-hours."]}}